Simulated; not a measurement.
{"formula": "SrCdGeCl6", "space_group": "P4_2nm", "property": "refractive index and optical absorption", "method": {"name": "r²SCAN+rVV10 by independent particles, moved to HSE06's gap, without excitons, local fields, phonons or spin–orbit coupling", "program": "dft", "known_error": "In our tests on 54 crystals with direct gaps over 1.2 eV, it missed the refractive index measured below the gap by 3% on average, while Abbe numbers were about a quarter too high, and absorption near the edge was often only half the measured."}, "notes": ["The onsets rest on HSE06's gap, which is too narrow in such halides, and leave out excitons, which lower a real edge and so take back part of that error. In our tests on five, that gap lay from 1.5 eV under the measured edge of absorption to 0.3 above it.", "Coordinates of k are in the reciprocal axes of the conventional cell.", "The remaining notes are on the crystal's structure and ground state.", "The gap of a halide in r²SCAN+rVV10 is typically 25 to 35% too narrow, by our tests."], "values": {"refractive_index_at_long_wavelengths": 1.9, "electronic_permittivity": 3.61, "refractive_index_at_589_nm": 1.96, "refractive_index_at_589_nm_by_polarisation": {"across c": 1.95, "along c": 1.97}, "birefringence_at_long_wavelengths": 0.026, "birefringence_at_589_nm": 0.021, "abbe_number": 21, "onset_of_direct_absorption_at_1_per_μm_eV": 4.12, "onset_above_band_gap_eV": 0.01, "onset_of_direct_absorption_at_10_per_μm_eV": 4.14, "direct_absorption_at_589_nm_per_μm": 0, "efficiency_of_an_ideal_solar_cell_0.5_μm_thick_by_direct_absorption_percent": 0.0}, "structure": {"cell": {"a": 6.378, "c": 12.302}, "sites": [["Sr", "2a", 0, 0, 0], ["Cd", "2a", 0, 0, 0.3321], ["Ge", "2a", 0, 0, 0.6667], ["Cl", "4c", 0.1837, 0.1837, 0.4992], ["Cl", "4c", 0.2044, 0.2044, 0.1797], ["Cl", "4c", 0.2079, 0.2079, 0.8238]], "relaxed_in": "r²SCAN+rVV10", "starting_structure": "a calculated one from the Alexandria database"}, "ground_state": {"method": "r²SCAN+rVV10", "program": "dft", "energy_above_hull_meV_per_atom": 78, "magnetic_order": "none"}, "notes_on_the_results": {"notes": ["Every transition is moved up by 0.63 eV, which makes the least direct gap 4.12 eV, as in HSE06. That is also its band gap, to within 0.02 eV.", "The transition across r²SCAN+rVV10's least direct gap, at a point near k = (0.28, 0.28, 0.43), is allowed: its Kane energy 2|p|²/m is 1.54 eV, as a mean over polarisations (2.0 across c and 0.56 along c).", "Up to 11 eV, the mean ε₂, smoothed by 0.1 eV, has peaks of 2.0 at 4.4 eV, 4.8 at 5.3 eV, 5.0 at 7.1 eV and 2.8 at 8.6 eV."]}, "run_times": {"this_property": ["HSE06 single point with band energies (18 atoms, 18 k-points, bands at 7 k-points): 42 s on 16 vCPUs (Intel Xeon).", "r²SCAN+rVV10 single point with independent-particle optics (18 atoms, 36 k-points, 18-point k-mesh for the optics, 185 bands, k·p interpolation between the k-points): 1.7 min on 4 vCPUs (Intel Xeon).", "r²SCAN+rVV10 single point with independent-particle optics (18 atoms, 36 k-points, 1 k-point for the optics, 49 empty bands): 61 s on 4 vCPUs (Intel Xeon).", "Together these used 22 vCPU-minutes."]}}